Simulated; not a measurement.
{"kind": "a ferroelectric domain wall in a random alloy", "material": "Al₀.₇₅₀Yb₀.₂₅₀N", "phase": "wurtzite (P6₃mc), whose non-polar parent has flat hexagonal layers. That phase is assumed, and needn't be the stable one, nor switch in practice", "condition": "on its own relaxed lattice", "wall": "180° wall on (11-20), the armchair inversion boundary", "method": "Plane-wave PAW DFT at 0 K, with no applied field and no zero-point energy, in the DFT code, whose builds are named with the runs below. The main method is r²SCAN+rVV10, on whose forces the structures were relaxed. The periodic cell has 240 sites and two walls, and is 24 Å long. It holds one random arrangement (number 1), with the guests spread evenly over the planes, and its lattice is the single domain's, relaxed in the host's shape. The wall's energy is the mean of four walls, from two cells in which the domains have changed places, so that the alloy's local preference for either domain cancels. One wall was then put at four places, 1.6 Å apart, which climbing elastic bands join, with the wall held flat, so that all the rows of atoms in one plane reverse together. A wall that moves row by row meets lower barriers. The learned potential PET-MAD proposed starts and steps. It relaxed 6 shaken copies of each single domain, 11 of each place of the wall and several starting paths for each band, and DFT tried the lowest. A copy of a single domain in which a row had reversed wasn't counted, though in a rich alloy one can be lower. The values in r²SCAN, PBEsol, LDA and HSE06 are single points on the main method's structures, stretched as each one's lattice of the pure host is, which tend to agree better than separate relaxations would. In a rich alloy the pure host's stretch leaves the other methods under stress. The DFT code's energies are on a shifted 2×2×1 k-mesh, at a cutoff of 540 eV (510 in HSE06). Its search for lower electronic states was on for each of those points, which were closed shells, without spin. Yb's 4f shell is held in the core, as in a 3+ ion.", "numerical_checks": "One arrangement in a small cell is only a sample. Along one series of AlScN the wall's energy strayed from a smooth trend by up to about 20%. Barriers hold only for the cell that is named, since in AlN eight lone defects' effects on one changed by 100% of their mean size, on average, in a cell of twice the area.", "series": ["The 180° wall on (11-20), the armchair inversion boundary, in AlN alloyed with Yb, in arrangement 1, changing the share of its Al that is replaced", "The 180° wall on (11-20), the armchair inversion boundary, in AlN with about 25% of its Al replaced, in arrangement 1, changing the guests"], "lab_check": "No measured barrier or binding energy was found, nor any directly measured wall energy, so those are unchecked. The main method met five of six marks on walls' structure and gap, which were set beforehand. At GaN's (10-10) wall one domain's Ga layers lie 7.5 pm along c from the other's N layers, against a measured 8 ± 1 (7% less), and the wall expands by 4.7 pm, against 0 ± 4, which is the miss (1.7% of the planes' spacing; Labat et al., doi:10.1021/acsnano.5b03857). That plane is lower than (11-20), as is seen. The gap there is unchanged within 0.4%, where luminescence suggests a fall of 0.55% (arXiv:1607.04036). That met its mark only barely, so small changes of a gap shouldn't be trusted. In GaN with 31% Sc, the steps between facing columns are 2% larger for the metals, and 15% smaller for N, than those imaged in a film that its authors modelled at that share (arXiv:2312.08645).", "wall_energy_mJ_per_m2": {"r²SCAN+rVV10": 260, "r²SCAN": 249, "PBEsol": 244, "LDA": 257, "HSE06": 246}, "mean_barrier_of_the_three_steps_in_both_directions_mJ_per_m2": {"r²SCAN+rVV10": 192, "r²SCAN": 192, "PBEsol": 174, "LDA": 183, "HSE06": 190}, "agreement": "The methods agree on the sign of the wall's energy, and span 6% of the largest value. The methods agree on the sign of the mean barrier to one step of the wall, and span 9% of the largest value.", "frame": "The wall lies in the xy plane, with the domain A above it and B below, and a step moves it upwards, so that B grows. From the non-polar parent, A's cations are shifted against its anions towards +x, and B's towards −x, and at a 90° wall both towards +z as well. A row is a line of atoms along x.", "steps": [{"band": 1, "cations_in_the_rows_that_reverse": {"Al": 6, "Yb": 2}, "barrier_upwards_and_downwards_eV": {"r²SCAN+rVV10": [1.121, 1.141], "r²SCAN": [1.118, 1.135], "PBEsol": [1.021, 1.035], "LDA": [1.073, 1.084], "HSE06": [1.06, 1.104]}}, {"band": 2, "cations_in_the_rows_that_reverse": {"Al": 6, "Yb": 2}, "barrier_upwards_and_downwards_eV": {"r²SCAN+rVV10": [1.779, 1.213], "r²SCAN": [1.775, 1.217], "PBEsol": [1.633, 1.094], "LDA": [1.691, 1.136], "HSE06": [1.793, 1.173]}}, {"band": 3, "cations_in_the_rows_that_reverse": {"Al": 6, "Yb": 2}, "barrier_upwards_and_downwards_eV": {"r²SCAN+rVV10": [1.104, 1.954], "r²SCAN": [1.109, 1.963], "PBEsol": [1.007, 1.783], "LDA": [1.034, 1.829], "HSE06": [1.099, 1.972]}}], "in_r²SCAN+rVV10": {"lattice_Å": {"a": 3.263, "c": 5.107}, "shift_between_the_domains_as_a_share_of_the_pure_host's": 0.971, "wall's_area_in_the_cell_Å2": 115.5, "pure_host's_wall_energy_mJ_per_m2": 299, "bonds_and_charges": {"about": "An ion's neighbours are the counter-ions within 1.27 times the mean of its three shortest bonds.", "in_a_single_domain": {"Al": {"ions_by_number_of_neighbours": {"4": 90}, "shortest_mean_longest_bond_Å": [1.827, 1.92, 2.067], "least_and_most_Bader_charge": [2.48, 2.5]}, "N": {"least_and_most_Bader_charge": [-2.5, -1.98]}, "Yb": {"ions_by_number_of_neighbours": {"4": 28, "5": 2}, "shortest_mean_longest_bond_Å": [2.099, 2.173, 2.696], "least_and_most_Bader_charge": [1.87, 1.95]}}, "within_2.9_Å_of_the_walls": {"Al": {"ions_by_number_of_neighbours": {"4": 48}, "shortest_mean_longest_bond_Å": [1.816, 1.914, 2.058], "least_and_most_Bader_charge": [2.48, 2.51]}, "N": {"least_and_most_Bader_charge": [-2.51, -1.96]}, "Yb": {"ions_by_number_of_neighbours": {"4": 13, "5": 3}, "shortest_mean_longest_bond_Å": [2.05, 2.191, 2.749], "least_and_most_Bader_charge": [1.86, 1.96]}}}}, "gap_on_the_k-mesh,_which_misses_Γ,_in_a_single_domain_and_with_the_walls_eV": {"r²SCAN+rVV10": [3.91, 3.74], "HSE06": [4.69, 4.5]}, "structure_in_r²SCAN+rVV10": {"about": "The atoms within 2.9 Å of the plane where the domains were joined, in Å.", "cell": [[10.213, 0.0, 0.0], [0.0, 11.304, 0.0], [-0.086, 2.764, 24.529]], "atoms": ["Al -0.240 4.630 -2.492", "Al 2.200 6.455 -2.403", "N 0.311 6.489 -2.469", "N 2.690 4.581 -2.426", "Al -0.325 10.333 -2.472", "Al 2.198 0.899 -2.452", "N 0.310 0.858 -2.540", "N 2.728 10.410 -2.293", "Yb 4.919 4.677 -2.366", "Al 7.502 6.435 -2.371", "N 5.653 6.680 -2.129", "N 8.039 4.631 -2.545", "Yb 4.909 10.345 -2.478", "Al 7.503 0.981 -2.618", "N 5.634 1.011 -2.674", "N 7.981 10.444 -2.572", "Al -0.144 1.844 -0.959", "Al 2.129 3.690 -0.828", "N 0.239 3.704 -0.877", "N 2.603 1.851 -0.845", "Al -0.105 7.400 -0.846", "Al 2.209 9.315 -0.853", "N 0.201 9.328 -0.898", "N 2.656 7.452 -0.852", "Yb 4.841 1.867 -0.892", "Al 7.640 3.699 -0.887", "N 5.757 3.746 -0.659", "N 8.137 1.920 -1.126", "Al 4.641 7.502 -0.767", "Yb 7.471 9.136 -0.894", "N 5.258 9.208 -0.686", "N 8.252 7.133 -0.851", "Al 0.406 10.241 0.791", "Al 2.757 0.769 0.790", "N 0.037 0.849 0.803", "N 2.315 10.201 0.821", "Al 0.278 4.593 0.859", "Al 2.749 6.489 0.858", "N 0.017 6.484 0.883", "N 2.272 4.624 0.843", "Al 5.366 10.196 0.867", "Yb 8.048 0.944 0.804", "N 4.687 0.585 0.797", "N 7.248 10.332 0.844", "Yb 5.764 4.908 1.114", "Al 8.328 6.341 0.795", "N 4.596 6.686 0.864", "N 8.028 4.488 0.849", "Al 0.493 7.430 2.438", "Al 2.958 9.353 2.407", "N -0.228 9.173 2.214", "N 2.375 7.495 2.510", "Al 0.480 1.849 2.448", "Al 2.863 3.711 2.417", "N -0.089 3.668 2.512", "N 2.411 1.812 2.390", "Al 5.303 7.445 2.373", "Yb 7.816 9.188 2.447", "N 4.964 9.328 2.544", "N 7.191 7.091 2.111", "Yb 5.333 1.746 2.503", "Al 8.223 3.599 2.548", "N 4.712 3.756 2.595", "N 7.498 1.896 2.645"]}, "run_times": ["r²SCAN+rVV10 relaxation of the unit cell, with starts or steps proposed by the learned potential PET-MAD, and its Berry phases (4 atoms): 26 s on 8 vCPUs (AMD EPYC).", "r²SCAN+rVV10 relaxations and elastic bands of a clean wall in the DFT code, with starts or steps proposed by the learned potential PET-MAD (60 atoms): 322 s on 8 vCPUs (AMD EPYC).", "r²SCAN+rVV10 single points, with a search for lower electronic states (60 atoms): 61 s on 8 vCPUs (AMD EPYC).", "r²SCAN+rVV10 relaxations of the alloy's two single domains, in the DFT code, with starts or steps proposed by the learned potential PET-MAD (240 atoms): 609 s on 16 vCPUs (Intel Xeon 6975P-C).", "r²SCAN+rVV10 relaxations of the alloy with the wall at one place, in the DFT code, with starts or steps proposed by the learned potential PET-MAD, 5 runs (240 atoms): 327 to 412 s each on 16 vCPUs (AMD EPYC, Intel Xeon).", "r²SCAN+rVV10 elastic bands of one step of the wall, in the DFT code, with starts or steps proposed by the learned potential PET-MAD, 3 runs (240 atoms): 1,493 to 3,765 s each on 16 vCPUs (AMD EPYC 9R45, Intel Xeon).", "r²SCAN+rVV10 single points, with a search for lower electronic states (240 atoms): 1,341 s on 16 vCPUs (AMD EPYC).", "r²SCAN relaxation of the unit cell, with starts or steps proposed by the learned potential PET-MAD, and its Berry phases (4 atoms): 22 s on 8 vCPUs (AMD EPYC).", "r²SCAN single points, with a search for lower electronic states (240 atoms): 2,160 s on 16 vCPUs (Intel Xeon).", "PBEsol relaxation of the unit cell, with starts or steps proposed by the learned potential PET-MAD, and its Berry phases (4 atoms): 20 s on 8 vCPUs (AMD EPYC).", "PBEsol single points, with a search for lower electronic states (240 atoms): 1,708 s on 16 vCPUs (Intel Xeon).", "LDA relaxation of the unit cell, with starts or steps proposed by the learned potential PET-MAD, and its Berry phases (4 atoms): 17 s on 8 vCPUs (AMD EPYC).", "LDA single points, with a search for lower electronic states (240 atoms): 1,245 s on 16 vCPUs (Intel Xeon).", "HSE06 relaxation of the unit cell, with starts or steps proposed by the learned potential PET-MAD (4 atoms): 19 s on 8 vCPUs (AMD EPYC).", "HSE06 single points, with a search for lower electronic states (240 atoms): 198 s on one H100."]}